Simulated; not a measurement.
{"material": "amorphous Co₄₅B₃₄Fe₂₁", "nominal_atomic_percent": {"B": 34.0, "Co": 45.0, "Fe": 21.0}, "how_its_cells_were_made": "The learned potential PET-OMat-S 1.0 cooled 4 melts of about 100 atoms (starting temperature 2600 to 2800 K) at 71 to 77 K/ps, with its pressure corrected to DFT's, to 45% of their starting temperature, and then to 300 K in a few ps. VASP, in r²SCAN at one k-point, with collinear spin from a ferromagnetic start, then relaxed each glass's atoms and volume at 0 K. So fast a quench leaves more disorder than a real glass has, and the composition may really crystallise or unmix.", "cell": "Number 2 of 4. One cell's values scatter about the glass's.", "atoms_in_the_cell": {"B": 34, "Co": 46, "Fe": 21}, "structure": {"method": "A learned potential's quench, relaxed in r²SCAN by VASP.", "cubic_cell_side_angstrom": 9.738, "positions_angstrom": {"B": [[8.45, 4.85, 8.02], [1.61, 0.29, 8.93], [9.47, 7.29, 4.68], [4.53, 5.92, 5.49], [8.87, 3.72, 3.27], [1.82, 3.97, 8.8], [4.78, 4.78, 9.48], [7.73, 2.24, 6.52], [5.7, 3.62, 8.52], [6.66, 6.23, 1.87], [6.02, 8.6, 6.14], [8.68, 1.25, 2.22], [7.09, 6.02, 7.76], [1.24, 1.18, 4.89], [3.64, 6.19, 3.89], [5.72, 9.71, 7.5], [3.76, 1.94, 0.4], [6.55, 2.79, 5.41], [3.54, 1.93, 6.93], [2.77, 8.57, 6.03], [3.99, 9.42, 2.39], [2.83, 6.48, 1.07], [6.76, 1.29, 2.34], [1.57, 9.05, 2.49], [6.4, 8.39, 4.41], [5.05, 1.87, 5.13], [2.13, 3.33, 3.18], [9.34, 2.1, 0.78], [6.02, 1.06, 8.93], [1.09, 7.05, 8.4], [5.76, 9.03, 9.2], [6.37, 4.53, 2.18], [2.92, 4.67, 7.25], [0.42, 4.63, 5.77]], "Co": [[7.76, 6.97, 3.64], [7.65, 9.36, 3.05], [5.59, 2.08, 7.21], [1.85, 3.07, 6.82], [0.93, 5.3, 7.58], [3.92, 0.63, 8.53], [7.68, 0.53, 7.67], [9.46, 3.88, 9.44], [5.26, 0.39, 3.65], [3.99, 4.16, 3.18], [0.69, 7.8, 6.47], [9.24, 3.36, 6.97], [2.49, 8.42, 8.09], [8.19, 1.99, 4.01], [2.94, 4.04, 0.98], [4.81, 3.92, 5.52], [4.72, 7.86, 7.54], [2.68, 9.6, 4.18], [8.67, 6.03, 6.2], [8.14, 8.5, 5.63], [0.58, 3.65, 1.98], [3.1, 7.71, 2.55], [3.72, 3.23, 8.51], [4.31, 0.25, 6.05], [7.76, 3.03, 1.7], [1.66, 2.21, 0.24], [6.36, 6.63, 5.92], [7.82, 7.82, 1.04], [4.95, 5.37, 7.52], [2.9, 6.58, 6.48], [5.63, 5.76, 3.73], [4.63, 5.79, 1.47], [9.39, 1.01, 6.07], [4.06, 8.12, 0.32], [1.15, 1.39, 2.8], [5.33, 3.19, 0.9], [4.41, 7.85, 4.79], [0.04, 5.41, 3.97], [9.62, 8.88, 8.41], [7.25, 8.03, 7.92], [1.91, 0.58, 6.77], [7.47, 2.63, 8.85], [5.22, 0.57, 1.03], [0.57, 3.06, 4.57], [6.92, 4.16, 6.9], [2.66, 0.2, 0.96]], "Fe": [[2.04, 5.47, 2.69], [3.02, 2.19, 4.79], [0.13, 7.45, 2.41], [1.79, 7.32, 4.43], [5.63, 8.0, 2.36], [3.12, 6.04, 8.89], [9.71, 1.53, 8.45], [8.63, 5.39, 1.79], [8.86, 6.61, 9.03], [7.63, 0.54, 0.46], [7.49, 4.55, 4.55], [6.99, 4.85, 0.05], [2.39, 4.71, 5.06], [5.89, 2.85, 3.44], [5.95, 6.89, 9.49], [0.16, 0.06, 1.0], [0.08, 9.35, 4.05], [1.5, 7.92, 0.49], [3.6, 1.89, 2.45], [1.05, 5.59, 0.41], [6.81, 0.68, 5.41]]}}, "density": {"method": "The volume that VASP's r²SCAN gave after the learned potential's quench.", "known_error": "Against 31 measured amorphous metals it was 3% high on average, and its root-mean-square error in a change was 9%.", "g_per_cm3": 7.64}}